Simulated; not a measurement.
{"series": "Wet etching by peracetic acid, as an oxidant, with 3 further water molecules: SiH(OH) in a ring of SiH₂", "what_changes": "the ring's size", "about": "These values are gathered from the members' own records, and the series may have further members that aren't given here. A pair of members is compared in the methods that have both. The methods disagree on it if two put it in opposite orders, each by more than any stated margin, and it's otherwise too close to tell if one is within that margin. Signs are counted likewise. A percentage is null where the mean size is within the margin. Agreement between methods doesn't show that they're right.", "quantities": [{"quantity": "the free-energy barrier at 25 °C, in kJ/mol, as the largest rise from the separate reactants, their complex or an intermediate", "methods_and_checks": ["Each cluster is a free molecule, whose name gives the bond that breaks after a dash, or as atoms 1 and 2 of its SMILES, and one step's rate isn't a film's etch rate. The functionals' values are def2-TZVPD single points by PySCF 2.15.1, in SMD water unless another continuum is named, on B3LYP-D4's structures, which a learned potential proposed, and with B3LYP-D4's vibrations. Any CCSD(T) is Psi4 1.11's DLPNO, with MP2's correction to the basis limit and ωB97M-V's solvation. The separate reactants are the cluster alone, and the etchant with its waters, each at 1 mol/L but for water, which is pure. Every method's barrier is along the path whose top is the lowest found by ωB97M-V, though it may start from a minimum beside that path, and every method's highest free energy is on that same path, which needn't be the lowest by the other methods. These calculations missed their check against measurements. ωB97M-V's barriers are 13 kJ/mol (17%) off on average for molecules in water, and order 49 of 53 clearly different pairs rightly, but its differences are about as far off as the measured ones are large. Against films' etch rates it's 27 kJ/mol (30%) off for Si, Ge and their compounds, and 44 (54%) too low for metals' oxides. It orders only 24 of 35 clear pairs of films rightly, and wrongly makes nitride faster than silica in dilute HF, and Ge slower than Si in H₂O₂.", "In our oxidations by peroxides, ωB97M-V is on average 14 kJ/mol (about 12% of the barrier) above CCSD(T) at 100 highest saddles whose O–O is over 1.7 Å, by up to 49, but on average level with it at 292 shorter ones. So a barrier with a long O–O is probably too high, and its choice between two mechanisms with unlike O–O lengths is unreliable.", "The products' complex is the lowest oxidised form that was found, which may lie further steps beyond the last saddle."], "members": [{"member": "SiH(OH)–SiH₂ in the ring SiH(OH)(SiH₂)₃", "note": "Oxidation in several steps.", "ωB97M-V": 72.1, "PBE0-D3(BJ)": 64.5, "r²SCAN-D4": 46.9, "LC-ωPBE-D3(BJ)": 85.9, "ωB97M-V in C-PCM": 78.0}, {"member": "SiH(OH)–SiH₂ in the ring SiH(OH)(SiH₂)₄", "note": "Oxidation in several steps.", "ωB97M-V": 77.0, "PBE0-D3(BJ)": 75.9, "r²SCAN-D4": 68.7, "LC-ωPBE-D3(BJ)": 93.5, "ωB97M-V in C-PCM": 83.0}, {"member": "SiH(OH)–SiH₂ in the ring SiH(OH)(SiH₂)₅", "note": "Oxidation in several steps.", "ωB97M-V": 77.4, "PBE0-D3(BJ)": 70.9, "r²SCAN-D4": 55.2, "LC-ωPBE-D3(BJ)": 94.0, "ωB97M-V in C-PCM": 92.6}], "agreement": {"margin": 4.0, "all methods": {"on_each_member's_sign": {"agree": 3, "disagree": 0}, "on_each_pair's_order": {"agree": 2, "disagree": 1}}, "PBE0-D3(BJ) against ωB97M-V": {"on_each_member's_sign": {"agree": 3, "disagree": 0}, "on_each_pair's_order": {"agree": 2, "disagree": 0, "too_close_to_tell": 1}, "mean_difference": -5.07, "mean_absolute_difference_as_percent_of_the_mean_size": 6.7, "mean_absolute_difference_in_changes_between_members_as_percent_of_their_mean_size": null}, "r²SCAN-D4 against ωB97M-V": {"on_each_member's_sign": {"agree": 3, "disagree": 0}, "on_each_pair's_order": {"agree": 2, "disagree": 0, "too_close_to_tell": 1}, "mean_difference": -18.6, "mean_absolute_difference_as_percent_of_the_mean_size": 24.6, "mean_absolute_difference_in_changes_between_members_as_percent_of_their_mean_size": null}, "LC-ωPBE-D3(BJ) against ωB97M-V": {"on_each_member's_sign": {"agree": 3, "disagree": 0}, "on_each_pair's_order": {"agree": 2, "disagree": 0, "too_close_to_tell": 1}, "mean_difference": 15.6, "mean_absolute_difference_as_percent_of_the_mean_size": 20.7, "mean_absolute_difference_in_changes_between_members_as_percent_of_their_mean_size": null}, "ωB97M-V in C-PCM against ωB97M-V": {"on_each_member's_sign": {"agree": 3, "disagree": 0}, "on_each_pair's_order": {"agree": 2, "disagree": 0, "too_close_to_tell": 1}, "mean_difference": 9.03, "mean_absolute_difference_as_percent_of_the_mean_size": 12.0, "mean_absolute_difference_in_changes_between_members_as_percent_of_their_mean_size": null}}}, {"quantity": "the path's highest free energy above the separate reactants at 25 °C, in kJ/mol", "methods_and_checks": ["Each cluster is a free molecule, whose name gives the bond that breaks after a dash, or as atoms 1 and 2 of its SMILES, and one step's rate isn't a film's etch rate. The functionals' values are def2-TZVPD single points by PySCF 2.15.1, in SMD water unless another continuum is named, on B3LYP-D4's structures, which a learned potential proposed, and with B3LYP-D4's vibrations. Any CCSD(T) is Psi4 1.11's DLPNO, with MP2's correction to the basis limit and ωB97M-V's solvation. The separate reactants are the cluster alone, and the etchant with its waters, each at 1 mol/L but for water, which is pure. Every method's barrier is along the path whose top is the lowest found by ωB97M-V, though it may start from a minimum beside that path, and every method's highest free energy is on that same path, which needn't be the lowest by the other methods. These calculations missed their check against measurements. ωB97M-V's barriers are 13 kJ/mol (17%) off on average for molecules in water, and order 49 of 53 clearly different pairs rightly, but its differences are about as far off as the measured ones are large. Against films' etch rates it's 27 kJ/mol (30%) off for Si, Ge and their compounds, and 44 (54%) too low for metals' oxides. It orders only 24 of 35 clear pairs of films rightly, and wrongly makes nitride faster than silica in dilute HF, and Ge slower than Si in H₂O₂.", "In our oxidations by peroxides, ωB97M-V is on average 14 kJ/mol (about 12% of the barrier) above CCSD(T) at 100 highest saddles whose O–O is over 1.7 Å, by up to 49, but on average level with it at 292 shorter ones. So a barrier with a long O–O is probably too high, and its choice between two mechanisms with unlike O–O lengths is unreliable.", "The products' complex is the lowest oxidised form that was found, which may lie further steps beyond the last saddle."], "members": [{"member": "SiH(OH)–SiH₂ in the ring SiH(OH)(SiH₂)₃", "ωB97M-V": 72.1, "PBE0-D3(BJ)": 64.5, "r²SCAN-D4": 46.9, "LC-ωPBE-D3(BJ)": 85.9, "ωB97M-V in C-PCM": 78.0}, {"member": "SiH(OH)–SiH₂ in the ring SiH(OH)(SiH₂)₄", "ωB97M-V": 77.0, "PBE0-D3(BJ)": 75.9, "r²SCAN-D4": 68.7, "LC-ωPBE-D3(BJ)": 93.5, "ωB97M-V in C-PCM": 83.0}, {"member": "SiH(OH)–SiH₂ in the ring SiH(OH)(SiH₂)₅", "ωB97M-V": 77.4, "PBE0-D3(BJ)": 70.9, "r²SCAN-D4": 55.2, "LC-ωPBE-D3(BJ)": 94.0, "ωB97M-V in C-PCM": 92.6}], "agreement": {"margin": 4.0, "all methods": {"on_each_member's_sign": {"agree": 3, "disagree": 0}, "on_each_pair's_order": {"agree": 2, "disagree": 1}}, "PBE0-D3(BJ) against ωB97M-V": {"on_each_member's_sign": {"agree": 3, "disagree": 0}, "on_each_pair's_order": {"agree": 2, "disagree": 0, "too_close_to_tell": 1}, "mean_difference": -5.07, "mean_absolute_difference_as_percent_of_the_mean_size": 6.7, "mean_absolute_difference_in_changes_between_members_as_percent_of_their_mean_size": null}, "r²SCAN-D4 against ωB97M-V": {"on_each_member's_sign": {"agree": 3, "disagree": 0}, "on_each_pair's_order": {"agree": 2, "disagree": 0, "too_close_to_tell": 1}, "mean_difference": -18.6, "mean_absolute_difference_as_percent_of_the_mean_size": 24.6, "mean_absolute_difference_in_changes_between_members_as_percent_of_their_mean_size": null}, "LC-ωPBE-D3(BJ) against ωB97M-V": {"on_each_member's_sign": {"agree": 3, "disagree": 0}, "on_each_pair's_order": {"agree": 2, "disagree": 0, "too_close_to_tell": 1}, "mean_difference": 15.6, "mean_absolute_difference_as_percent_of_the_mean_size": 20.7, "mean_absolute_difference_in_changes_between_members_as_percent_of_their_mean_size": null}, "ωB97M-V in C-PCM against ωB97M-V": {"on_each_member's_sign": {"agree": 3, "disagree": 0}, "on_each_pair's_order": {"agree": 2, "disagree": 0, "too_close_to_tell": 1}, "mean_difference": 9.03, "mean_absolute_difference_as_percent_of_the_mean_size": 12.0, "mean_absolute_difference_in_changes_between_members_as_percent_of_their_mean_size": null}}}, {"quantity": "the free energy of the whole reaction with the neutral reagent, between separate molecules with no explicit water at 25 °C, in kJ/mol", "methods_and_checks": ["Each cluster is a free molecule, whose name gives the bond that breaks after a dash, or as atoms 1 and 2 of its SMILES, and one step's rate isn't a film's etch rate. The functionals' values are def2-TZVPD single points by PySCF 2.15.1, in SMD water unless another continuum is named, on B3LYP-D4's structures, which a learned potential proposed, and with B3LYP-D4's vibrations. Any CCSD(T) is Psi4 1.11's DLPNO, with MP2's correction to the basis limit and ωB97M-V's solvation. The separate reactants are the cluster alone, and the etchant with its waters, each at 1 mol/L but for water, which is pure.", "Against eight measured equilibria, ωB97M-V's net reactions are 28 kJ/mol (109%) too favourable for the four in which HF replaces a borate's OH, and 6 (47%) off on average for the rest."], "members": [{"member": "SiH(OH)–SiH₂ in the ring SiH(OH)(SiH₂)₃", "ωB97M-V": -552.7, "PBE0-D3(BJ)": -524.1, "r²SCAN-D4": -531.1, "LC-ωPBE-D3(BJ)": -547.5, "CCSD(T)": -558.7, "ωB97M-V in C-PCM": -552.3}, {"member": "SiH(OH)–SiH₂ in the ring SiH(OH)(SiH₂)₄", "ωB97M-V": -528.2, "PBE0-D3(BJ)": -498.8, "r²SCAN-D4": -506.6, "LC-ωPBE-D3(BJ)": -519.5, "CCSD(T)": -532.8, "ωB97M-V in C-PCM": -528.2}, {"member": "SiH(OH)–SiH₂ in the ring SiH(OH)(SiH₂)₅", "ωB97M-V": -517.4, "PBE0-D3(BJ)": -489.3, "r²SCAN-D4": -496.8, "LC-ωPBE-D3(BJ)": -507.8, "CCSD(T)": -521.8, "ωB97M-V in C-PCM": -516.9}], "agreement": {"margin": 4.0, "all methods": {"on_each_member's_sign": {"agree": 3, "disagree": 0}, "on_each_pair's_order": {"agree": 3, "disagree": 0}}, "PBE0-D3(BJ) against ωB97M-V": {"on_each_member's_sign": {"agree": 3, "disagree": 0}, "on_each_pair's_order": {"agree": 3, "disagree": 0}, "mean_difference": 28.7, "mean_absolute_difference_as_percent_of_the_mean_size": 5.4, "mean_absolute_difference_in_changes_between_members_as_percent_of_their_mean_size": 3.7}, "r²SCAN-D4 against ωB97M-V": {"on_each_member's_sign": {"agree": 3, "disagree": 0}, "on_each_pair's_order": {"agree": 3, "disagree": 0}, "mean_difference": 21.3, "mean_absolute_difference_as_percent_of_the_mean_size": 4.0, "mean_absolute_difference_in_changes_between_members_as_percent_of_their_mean_size": 2.8}, "LC-ωPBE-D3(BJ) against ωB97M-V": {"on_each_member's_sign": {"agree": 3, "disagree": 0}, "on_each_pair's_order": {"agree": 3, "disagree": 0}, "mean_difference": 7.83, "mean_absolute_difference_as_percent_of_the_mean_size": 1.5, "mean_absolute_difference_in_changes_between_members_as_percent_of_their_mean_size": 12.5}, "CCSD(T) against ωB97M-V": {"on_each_member's_sign": {"agree": 3, "disagree": 0}, "on_each_pair's_order": {"agree": 3, "disagree": 0}, "mean_difference": -5.0, "mean_absolute_difference_as_percent_of_the_mean_size": 0.9, "mean_absolute_difference_in_changes_between_members_as_percent_of_their_mean_size": 4.5}, "ωB97M-V in C-PCM against ωB97M-V": {"on_each_member's_sign": {"agree": 3, "disagree": 0}, "on_each_pair's_order": {"agree": 3, "disagree": 0}, "mean_difference": 0.3, "mean_absolute_difference_as_percent_of_the_mean_size": 0.1, "mean_absolute_difference_in_changes_between_members_as_percent_of_their_mean_size": 1.4}}}]}